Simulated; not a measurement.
{"formula": "Zr3Zn2Al", "space_group": "P4/mmm", "property": "Bader charges", "method": {"name": "r²SCAN, with Bader's analysis of the density", "program": "our DFT code", "known_error": "In our tests on over 100 crystals, our DFT code's and VASP's mean charges of an element differed by 0.01 e in the median, and by about 0.3 e at most, in perchlorates, where our DFT code's match a calculation with all the electrons."}, "notes": ["Sites are numbered by element in the order of the structure's list, and are given only where an element's atoms differ by 0.05 e or more.", "A Bader charge is not an oxidation state: in a salt it's usually smaller, and in an alloy it also counts how the atoms share the space.", "Our own script averages the atoms' charges, and gives any maximum of the density on a bond between two like atoms of a non-metal or metalloid to those atoms.", "Electrons between the atoms, as in an electride, count as an atom's unless the density has a maximum there."], "values": {"mean_charges_e": {"Zr": 0.95, "Zn": -1.01, "Al": -0.82}, "charges_of_unlike_sites_e": {"Zr1": 1.04, "Zr2": 0.9}, "mean_basin_volumes_Å3": {"Zr": 17.1, "Zn": 19.7, "Al": 20.9}}, "structure": {"cell": {"a": 3.094, "c": 11.661}, "sites": [["Zr", "1a", 0, 0, 0], ["Zr", "2g", 0, 0, 0.3279], ["Zn", "2h", 0.5, 0.5, 0.1627], ["Al", "1d", 0.5, 0.5, 0.5]], "relaxed_in": "r²SCAN", "starting_structure": "a calculated one from the Alexandria database"}, "ground_state": {"method": "r²SCAN", "program": "our DFT code", "energy_above_hull_meV_per_atom": 52, "magnetic_order": "none"}, "run_times": {"this_property": ["Our DFT code, r²SCAN single point with Bader charges (6 atoms, 726 k-points): 12 s on 4 vCPUs (AMD EPYC)."]}}